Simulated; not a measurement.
{"formula": "BaCu(SeO3)2", "space_group": "P2_1/c", "property": "Bader charges", "method": {"name": "r²SCAN+U (U = 3 eV on Cu), with Bader's analysis of the density", "program": "our DFT code", "known_error": "In our tests on over 100 crystals, our DFT code's and VASP's mean charges of an element differed by 0.01 e in the median, and by about 0.3 e at most, in perchlorates, where our DFT code's match a calculation with all the electrons."}, "notes": ["A Bader charge is not an oxidation state: in a salt it's usually smaller, and in an alloy it also counts how the atoms share the space.", "Our own script averages the atoms' charges, and gives any maximum of the density on a bond between two like atoms of a non-metal or metalloid to those atoms.", "The remaining notes are on the crystal's structure and ground state.", "In our tests on ten oxides and oxychlorides of divalent Cu, the gap in r²SCAN with a U missed measured ones by 0.4 eV on average, and was from 1.0 too narrow to 0.4 too wide.", "r²SCAN+U can choose the wrong magnetic order, or give one to a crystal that really has none."], "caution": "The crystal's structure or ground state is in some doubt; see the notes after the results.", "values": {"mean_charges_e": {"Ba": 1.7, "Cu": 1.25, "Se": 2.01, "O": -1.16}, "mean_basin_volumes_Å3": {"Ba": 24.2, "Cu": 10.4, "Se": 17.4, "O": 14.5}}, "structure": {"cell": {"a": 5.282, "b": 13.282, "c": 8.927, "beta": 90.02}, "sites": [["Ba", "4e", 0.2306, 0.2012, 0.3085], ["Cu", "4e", 0.2234, 0.6327, 0.9009], ["Se", "4e", 0.2639, 0.6385, 0.5354], ["Se", "4e", 0.3125, 0.0089, 0.7098], ["O", "4e", 0.0826, 0.7295, 0.4516], ["O", "4e", 0.2061, 0.5932, 0.1106], ["O", "4e", 0.2165, 0.1141, 0.6226], ["O", "4e", 0.2826, 0.695, 0.7084], ["O", "4e", 0.3692, 0.5043, 0.8302], ["O", "4e", 0.4439, 0.1612, 0.0287]], "relaxed_in": "r²SCAN+U (U = 3 eV on Cu)", "starting_structure": "a calculated one from the Materials Project"}, "ground_state": {"method": "r²SCAN+U", "program": "our DFT code", "energy_above_hull_meV_per_atom": 0, "magnetic_order": "ferromagnetic", "kind_of_order_is_decided_in_this_method": false}, "notes_on_the_results": {"notes": ["The remaining notes are on the crystal's structure and ground state.", "The magnetic order is undecided, since the lowest states are too close to rank with confidence."]}, "run_times": {"this_property": ["Our DFT code, r²SCAN+U single point with Bader charges (40 atoms, 72 k-points, spin-polarised): 2.7 min on 16 vCPUs (AMD EPYC)."]}}